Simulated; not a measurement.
{"material": "Sn(100) on Ta-ended Ta₂B(001) (CuAl₂ structure)", "family": "metal films on borides", "design": {"metal": "Sn(100)", "substrate": "Ta2B(001):Ta"}, "interface": "Sn(100) on Ta-ended Ta₂B(001) (CuAl₂ structure)", "metal_structure": "β-tin", "model": "A clean film on a clean face, at 0 K. It is strained to a common cell with at least six of its atoms to a layer, and never to a smaller one or a multiple of that, even where the two lattices match, so it usually meets the face at many different sites. The work of adhesion is the work to part them, or twice the metal's surface energy if that is less. The contact angle follows from it by the Young–Dupré equation.", "method": "r²SCAN+rVV10 with PAW at 450 eV, in the DFT code. The learned potential PET-MAD searched for the face's reconstruction and the film's placing, and DFT relaxed the lowest that it found, with the ceramic's lower half held and the film's outer layers rigid. There is no dipole correction. Each material's crystal and surface energy, and an insulator's band edges, were calculated once beforehand, and aren't among this design's timed runs.", "check_against_measurements": {"summary": "The work of adhesion was compared with published wetting, mostly read at second hand (Samsonov 1973, Passerone 2006 and 2007, and others). Nearly all is of liquid drops, whose works were divided by 0.78, the median ratio of the liquids' measured tensions to the calculated surface energies. On 18 pairs, changes were 1.21 J/m² off, against 1.36 for predicting none. All 18 were calculated to wet fully, though 13 were measured at over 90°, perhaps on oxidised faces. Each value is then twice the metal's surface energy, whatever the substrate. With one disputed pair, Cu on TiB₂, the method is no better than predicting no change. The height is unchecked. Those pairs are all on TiB₂, ZrB₂ and HfB₂, so the other borides are unchecked, as are films of Sb, Bi and compounds.", "properties": {"work of adhesion": {"bar": "missed, with an error in a change of 1.21 J/m² where at most 0.45 was allowed, and 55% of signs right where 80% were needed", "least_change_taken_as_resolved": "1.3 J/m²"}}}, "warnings": ["This face's ending names its highest atoms, or an ionic crystal's highest cation, which needn't make up its whole outer plane."], "caution": "Some of these results are doubtful; see the notes after them.", "work_of_adhesion_J_per_m2": 1.19, "work_to_part_J_per_m2": 2.91, "work_to_part_before_sides_relax_J_per_m2": 3.15, "work_to_part_by_PET_MAD_J_per_m2": 2.67, "contact_angle_degrees": 0, "metal_surface_energy_J_per_m2": 0.59, "ceramic_surface_energy_mean_of_both_faces_J_per_m2": 3.34, "first_layer_above_highest_ceramic_atom_angstrom": 2.29, "first_layer_to_nearest_ceramic_atom": {"Sn–Ta": {"least_angstrom": 2.82, "mean_angstrom": 2.85}, "Sn–B": {"least_angstrom": 3.44, "mean_angstrom": 3.89}}, "in_the_top_angstrom_of_a_cell_of_the_bare_face": "4 Ta", "area_angstrom2": 133.4, "film_principal_strains": [0.046, -0.0157], "angle_as_laid_between_film_shortest_in_plane_bond_and_face_shortest_repeat_degrees": 15.9, "k_mesh": [5, 1, 1], "crystals": ["Ta₂B is indexed in I4/mcm, with a = 5.775 Å, c = 4.853 Å, as DFT relaxed it. It started from the Crystallography Open Database's entry 1511330, which PET-MAD relaxed first."], "structure_relaxed_by_PET_MAD": {"cell_angstrom": [[5.775, 0.0, 0.0], [0.0, 23.101, 0.0], [0.0, 0.0, 30.208]], "elements": ["Ta", "Ta", "Ta", "Ta", "Ta", "Ta", "Ta", "Ta", "Ta", "Ta", "Ta", "Ta", "Ta", "Ta", "Ta", "Ta", "B", "B", "B", "B", "B", "B", "B", "B", "Ta", "Ta", "Ta", "Ta", "Ta", "Ta", "Ta", "Ta", "Ta", "Ta", "Ta", "Ta", "Ta", "Ta", "Ta", "Ta", "B", "B", "B", "B", "B", "B", "B", "B", "Ta", "Ta", "Ta", "Ta", "Ta", "Ta", "Ta", "Ta", "Ta", "Ta", "Ta", "Ta", "Ta", "Ta", "Ta", "Ta", "B", "B", "B", "B", "B", "B", "B", "B", "Ta", "Ta", "Ta", "Ta", "Ta", "Ta", "Ta", "Ta", "Ta", "Ta", "Ta", "Ta", "Ta", "Ta", "Ta", "Ta", "B", "B", "B", "B", "B", "B", "B", "B", "Sn", "Sn", "Sn", "Sn", "Sn", "Sn", "Sn", "Sn", "Sn", "Sn", "Sn", "Sn", "Sn", "Sn", "Sn", "Sn", "Sn", "Sn", "Sn", "Sn", "Sn", "Sn", "Sn", "Sn", "Sn", "Sn", "Sn", "Sn", "Sn", "Sn", "Sn", "Sn", "Sn", "Sn", "Sn", "Sn", "Sn", "Sn", "Sn", "Sn", "Sn", "Sn", "Sn", "Sn", "Sn", "Sn", "Sn", "Sn", "Sn", "Sn", "Sn", "Sn", "Sn", "Sn", "Sn", "Sn"], "positions_angstrom": [[4.77, 21.23, 13.441], [4.678, 3.953, 13.522], [4.7, 9.649, 13.402], [4.764, 15.379, 13.46], [1.058, 19.179, 13.448], [0.939, 1.875, 13.449], [1.04, 7.774, 13.464], [1.132, 13.436, 13.497], [1.834, 22.087, 13.404], [1.799, 4.702, 13.522], [1.891, 10.535, 13.439], [1.928, 16.358, 13.447], [3.985, 18.37, 13.496], [3.91, 0.909, 13.463], [3.819, 6.794, 13.444], [3.94, 12.589, 13.443], [2.904, 20.203, 12.274], [2.862, 2.865, 12.28], [2.873, 8.673, 12.087], [2.914, 14.441, 12.176], [-0.013, 23.09, 12.137], [-0.025, 5.793, 12.303], [0.019, 11.562, 12.314], [0.025, 17.317, 12.243], [1.94, 18.292, 11.016], [1.922, 0.972, 11.024], [1.896, 6.719, 11.033], [1.918, 12.52, 11.022], [4.811, 19.236, 11.022], [4.788, 1.934, 11.032], [4.818, 7.683, 11.021], [4.839, 13.467, 11.014], [3.832, 22.118, 11.006], [3.841, 4.801, 11.042], [3.867, 10.617, 11.0], [3.874, 16.364, 11.028], [0.972, 21.154, 11.001], [0.95, 3.861, 11.043], [0.934, 9.655, 11.007], [0.976, 15.411, 11.028], [-0.007, -0.0, 9.91], [-0.012, 5.764, 9.835], [0.006, 11.56, 9.787], [0.013, 17.325, 9.852], [2.893, 20.202, 9.813], [2.874, 2.893, 9.85], [2.878, 8.662, 9.951], [2.901, 14.438, 9.891], [4.812, 21.176, 8.572], [4.812, 3.85, 8.572], [4.812, 9.626, 8.572], [4.812, 15.401, 8.572], [0.963, 19.25, 8.572], [0.963, 1.925, 8.572], [0.963, 7.7, 8.572], [0.963, 13.475, 8.572], [1.925, 22.138, 8.572], [1.925, 4.812, 8.572], [1.925, 10.588, 8.572], [1.925, 16.363, 8.572], [3.85, 18.288, 8.572], [3.85, 0.963, 8.572], [3.85, 6.738, 8.572], [3.85, 12.513, 8.572], [2.888, 20.214, 7.351], [2.888, 2.888, 7.351], [2.888, 8.663, 7.351], [2.888, 14.438, 7.351], [5.775, -0.0, 7.35], [5.775, 5.775, 7.35], [5.775, 11.55, 7.35], [5.775, 17.325, 7.35], [1.92, 18.293, 6.147], [1.92, 0.968, 6.147], [1.92, 6.743, 6.147], [1.92, 12.518, 6.147], [4.807, 19.246, 6.148], [4.807, 1.92, 6.148], [4.807, 7.695, 6.148], [4.807, 13.47, 6.148], [3.855, 22.133, 6.148], [3.855, 4.808, 6.148], [3.855, 10.583, 6.148], [3.855, 16.358, 6.148], [0.967, 21.18, 6.148], [0.967, 3.854, 6.148], [0.967, 9.63, 6.148], [0.967, 15.405, 6.148], [5.775, 23.1, 5.5], [5.775, 5.774, 5.5], [5.775, 11.55, 5.5], [5.775, 17.325, 5.5], [2.887, 20.213, 5.5], [2.887, 2.888, 5.5], [2.887, 8.663, 5.5], [2.887, 14.438, 5.5], [6.079, 9.778, 15.851], [5.365, 13.495, 15.898], [5.635, 16.882, 15.735], [5.462, 19.899, 15.866], [5.959, 23.144, 15.666], [6.025, 26.382, 15.917], [5.889, 29.389, 15.693], [2.578, 11.872, 15.862], [2.743, 14.892, 15.772], [2.471, 18.281, 15.9], [3.208, 22.035, 15.858], [3.004, 25.487, 15.706], [3.139, 28.494, 15.916], [3.057, 31.728, 15.677], [3.007, 8.733, 18.692], [2.765, 12.016, 18.81], [2.742, 15.335, 18.75], [2.752, 18.694, 18.813], [2.991, 22.11, 18.793], [2.984, 25.343, 18.755], [2.985, 28.668, 18.861], [5.881, 9.664, 18.787], [5.642, 13.089, 18.81], [5.627, 16.452, 18.732], [5.644, 19.751, 18.815], [5.892, 23.04, 18.687], [5.866, 26.2, 18.862], [5.876, 29.539, 18.749], [5.776, 10.52, 21.774], [5.776, 13.82, 21.774], [5.776, 17.12, 21.774], [5.776, 20.42, 21.774], [5.776, 23.72, 21.774], [5.776, 27.02, 21.774], [5.776, 30.32, 21.774], [2.889, 11.345, 21.774], [2.889, 14.645, 21.774], [2.889, 17.945, 21.774], [2.889, 21.245, 21.774], [2.889, 24.545, 21.774], [2.889, 27.846, 21.774], [2.889, 31.146, 21.774], [2.889, 8.87, 24.708], [2.889, 12.17, 24.708], [2.889, 15.47, 24.708], [2.889, 18.77, 24.708], [2.889, 22.07, 24.708], [2.889, 25.37, 24.708], [2.889, 28.67, 24.708], [5.776, 9.695, 24.708], [5.776, 12.995, 24.708], [5.776, 16.295, 24.708], [5.776, 19.595, 24.708], [5.776, 22.895, 24.708], [5.776, 26.196, 24.708], [5.776, 29.496, 24.708]]}, "structure_relaxed_by_DFT": {"cell_angstrom": [[5.775, 0.0, 0.0], [0.0, 23.101, 0.0], [0.0, 0.0, 30.208]], "elements": ["Ta", "Ta", "Ta", "Ta", "Ta", "Ta", "Ta", "Ta", "Ta", "Ta", "Ta", "Ta", "Ta", "Ta", "Ta", "Ta", "B", "B", "B", "B", "B", "B", "B", "B", "Ta", "Ta", "Ta", "Ta", "Ta", "Ta", "Ta", "Ta", "Ta", "Ta", "Ta", "Ta", "Ta", "Ta", "Ta", "Ta", "B", "B", "B", "B", "B", "B", "B", "B", "Ta", "Ta", "Ta", "Ta", "Ta", "Ta", "Ta", "Ta", "Ta", "Ta", "Ta", "Ta", "Ta", "Ta", "Ta", "Ta", "B", "B", "B", "B", "B", "B", "B", "B", "Ta", "Ta", "Ta", "Ta", "Ta", "Ta", "Ta", "Ta", "Ta", "Ta", "Ta", "Ta", "Ta", "Ta", "Ta", "Ta", "B", "B", "B", "B", "B", "B", "B", "B", "Sn", "Sn", "Sn", "Sn", "Sn", "Sn", "Sn", "Sn", "Sn", "Sn", "Sn", "Sn", "Sn", "Sn", "Sn", "Sn", "Sn", "Sn", "Sn", "Sn", "Sn", "Sn", "Sn", "Sn", "Sn", "Sn", "Sn", "Sn", "Sn", "Sn", "Sn", "Sn", "Sn", "Sn", "Sn", "Sn", "Sn", "Sn", "Sn", "Sn", "Sn", "Sn", "Sn", "Sn", "Sn", "Sn", "Sn", "Sn", "Sn", "Sn", "Sn", "Sn", "Sn", "Sn", "Sn", "Sn"], "positions_angstrom": [[4.815, 21.229, 13.404], [4.687, 3.906, 13.462], [4.76, 9.622, 13.347], [4.762, 15.407, 13.411], [1.014, 19.191, 13.397], [0.97, 1.885, 13.396], [1.032, 7.724, 13.42], [1.068, 13.484, 13.425], [1.866, 22.157, 13.345], [1.798, 4.759, 13.462], [1.917, 10.535, 13.408], [1.872, 16.358, 13.411], [3.963, 18.285, 13.43], [3.93, 0.93, 13.419], [3.863, 6.774, 13.4], [3.898, 12.57, 13.395], [2.907, 20.202, 12.322], [2.864, 2.886, 12.258], [2.881, 8.666, 12.111], [2.901, 14.44, 12.17], [-0.006, 23.098, 12.09], [-0.023, 5.777, 12.256], [0.019, 11.565, 12.32], [0.013, 17.324, 12.177], [1.954, 18.29, 10.984], [1.938, 0.968, 10.984], [1.913, 6.717, 10.995], [1.927, 12.502, 10.991], [4.816, 19.26, 10.991], [4.8, 1.95, 10.993], [4.822, 7.698, 10.985], [4.842, 13.475, 10.983], [3.821, 22.121, 10.98], [3.832, 4.815, 11.002], [3.853, 10.616, 10.976], [3.852, 16.373, 10.987], [0.967, 21.144, 10.974], [0.943, 3.851, 11.002], [0.936, 9.641, 10.982], [0.963, 15.392, 10.987], [-0.005, -0.001, 9.901], [-0.009, 5.769, 9.8], [0.003, 11.555, 9.756], [0.007, 17.329, 9.839], [2.892, 20.207, 9.756], [2.878, 2.897, 9.8], [2.883, 8.664, 9.891], [2.894, 14.435, 9.851], [4.812, 21.176, 8.572], [4.812, 3.85, 8.572], [4.812, 9.626, 8.572], [4.812, 15.401, 8.572], [0.963, 19.25, 8.572], [0.963, 1.925, 8.572], [0.963, 7.7, 8.572], [0.963, 13.475, 8.572], [1.925, 22.138, 8.572], [1.925, 4.812, 8.572], [1.925, 10.588, 8.572], [1.925, 16.363, 8.572], [3.85, 18.288, 8.572], [3.85, 0.963, 8.572], [3.85, 6.738, 8.572], [3.85, 12.513, 8.572], [2.888, 20.214, 7.351], [2.888, 2.888, 7.351], [2.888, 8.663, 7.351], [2.888, 14.438, 7.351], [5.775, -0.0, 7.35], [5.775, 5.775, 7.35], [5.775, 11.55, 7.35], [5.775, 17.325, 7.35], [1.92, 18.293, 6.147], [1.92, 0.968, 6.147], [1.92, 6.743, 6.147], [1.92, 12.518, 6.147], [4.807, 19.246, 6.148], [4.807, 1.92, 6.148], [4.807, 7.695, 6.148], [4.807, 13.47, 6.148], [3.855, 22.133, 6.148], [3.855, 4.808, 6.148], [3.855, 10.583, 6.148], [3.855, 16.358, 6.148], [0.967, 21.18, 6.148], [0.967, 3.854, 6.148], [0.967, 9.63, 6.148], [0.967, 15.405, 6.148], [5.775, 23.1, 5.5], [5.775, 5.774, 5.5], [5.775, 11.55, 5.5], [5.775, 17.325, 5.5], [2.887, 20.213, 5.5], [2.887, 2.888, 5.5], [2.887, 8.663, 5.5], [2.887, 14.438, 5.5], [6.155, 9.645, 15.803], [5.318, 13.47, 15.822], [5.609, 16.886, 15.683], [5.455, 19.88, 15.829], [6.006, 23.15, 15.583], [6.057, 26.368, 15.876], [5.932, 29.359, 15.672], [2.563, 11.885, 15.829], [2.728, 14.868, 15.672], [2.431, 18.282, 15.824], [3.268, 22.107, 15.797], [3.043, 25.507, 15.66], [3.17, 28.495, 15.876], [3.12, 31.714, 15.576], [3.009, 8.759, 18.554], [2.765, 12.101, 18.712], [2.742, 15.375, 18.608], [2.762, 18.713, 18.688], [2.998, 22.094, 18.696], [2.991, 25.281, 18.638], [2.982, 28.686, 18.761], [5.881, 9.668, 18.702], [5.65, 13.05, 18.688], [5.628, 16.386, 18.608], [5.651, 19.662, 18.713], [5.902, 23.003, 18.563], [5.872, 26.179, 18.76], [5.877, 29.582, 18.64], [5.782, 10.521, 21.62], [5.782, 13.821, 21.62], [5.782, 17.121, 21.62], [5.782, 20.421, 21.62], [5.782, 23.721, 21.62], [5.782, 27.021, 21.62], [5.782, 30.321, 21.62], [2.895, 11.346, 21.62], [2.895, 14.646, 21.62], [2.895, 17.946, 21.62], [2.895, 21.246, 21.62], [2.895, 24.546, 21.62], [2.895, 27.846, 21.62], [2.895, 31.146, 21.62], [2.895, 8.871, 24.554], [2.895, 12.171, 24.554], [2.895, 15.471, 24.554], [2.895, 18.771, 24.554], [2.895, 22.071, 24.554], [2.895, 25.371, 24.554], [2.895, 28.671, 24.554], [5.782, 9.696, 24.554], [5.782, 12.996, 24.554], [5.782, 16.296, 24.554], [5.782, 19.596, 24.554], [5.782, 22.896, 24.554], [5.782, 26.196, 24.554], [5.782, 29.496, 24.554]]}, "work_of_adhesion_is_capped": "The calculated work to part is larger than the metal's own work of cohesion, so the work of adhesion is the latter. The work to part is the interface's, and a margin of under about 0.1 J/m² doesn't settle which would break first.", "notes_on_the_results": {"warnings": ["The first layer's atoms have moved sideways against one another by 0.7 Å in rms, so that layer has turned or rearranged under the rest of the film, and the results are for that structure. In PET-MAD this placing takes 2.67 J/m² to part, against a median of 2.66 for all 16."]}, "run_times": ["search of a film's placings with PET-MAD (152 atoms): 131 s on 16 vCPUs (AMD EPYC).", "r²SCAN+rVV10 relaxation of a slab, 5 runs (56 to 152 atoms): 80 to 1,393 s each on 16 vCPUs (AMD EPYC, Intel Xeon)."]}